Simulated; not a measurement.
{"formula": "PdPtZn2", "space_group": "P4/mmm", "property": "optical response and colour of a metal", "method": {"name": "r²SCAN", "program": "dft", "known_error": "In our tests on 21 metals, its reflectance near 633 nm missed the measured one by 4 percentage points in the median, but by 19 to 28 in copper, TiN and AuAl₂, and in an earlier test by 38 in VN."}, "notes": ["The spectrum is that of independent particles, without local fields or spin–orbit coupling. The free electrons' damping isn't calculated, but taken as 0.1 eV. The transitions between bands are smeared by 0.1 eV, and their lifetimes, which would smooth peaks and dips, are left out.", "A reflectance is a flat surface's at normal incidence, and the colour is that of its mirror reflection in daylight. They and ε are means over polarisations. The film is free-standing and has that mean ε, and the sunlight is AM1.5G. The sphere is far smaller than the wavelength, and a value for a range is a mean over photon energy.", "The lowest plasmon is taken as the first energy at which ε₁ rises through zero with an ε₂ under 2, or under 5 if that zero is sharp."], "caution": "The crystal's structure or ground state is in some doubt; see the notes after the results.", "structure": {"cell": {"a": 4.059, "c": 3.406}, "sites": [["Pd", "1a", 0, 0, 0], ["Pt", "1c", 0.5, 0.5, 0], ["Zn", "2e", 0, 0.5, 0.5]], "relaxed_in": "r²SCAN", "starting_structure": "a calculated one from the Alexandria database"}, "values": {"unscreened_plasma_energy_of_free_electrons_eV": 7.13, "least_unscreened_plasma_energy_over_polarisations_eV": 6.11, "polarisation_of_plasmon_and_onset": "along c", "lowest_plasmon_eV": null, "interband_onset_eV": null, "reflectance_percent": {"450 nm": 50, "550 nm": 57, "633 nm": 60, "650 nm": 61}, "permittivity_at_633_nm": {"ε1": -5.6, "ε2": 13}, "interband_ε2": {"0.5 eV": 24, "0.75 eV": 21, "1 eV": 14, "1.25 eV": 13, "1.5 eV": 12, "2 eV": 12, "3 eV": 9.7, "5 eV": 6.2}, "plasmonic_quality_−ε1/ε2_at_633_nm": 0.43, "colour_CIELAB": {"L*": 80, "a*": 0, "b*": 7, "C*": 7}, "sunlight_absorbed_by_an_opaque_piece_percent": 33, "daylight_through_a_10_nm_film_percent": 33, "width_of_hyperbolic_range_eV": 0.0, "absorption_of_a_small_sphere_in_water_um2_per_um3": {"400 to 700 nm": 22, "700 to 1350 nm": 5.3}, "mean_interband_ε2_from_800_to_2500_nm": 17}, "ground_state": {"method": "r²SCAN", "program": "dft", "energy_above_hull_meV_per_atom": 7, "magnetic_order": "none"}, "notes_on_the_results": {"notes": ["The DFT code found the electrons' ground state again for the spectrum, with its own PAW datasets, at the structure that an earlier build had relaxed. The spectrum's ε₁ includes, at each photon energy, the part from the empty bands above those that are summed, and from the atoms' cores where their datasets allow that.", "The free electrons' plasma energy is 7.13 eV (6.1 across c and 8.8 along c). The plasmon is given for light polarised along c, where the crystal conducts best. That polarisation's ε₁ first rises through zero at 4.42 eV, but with an ε₂ of 5.1 that is too damped to count as a plasmon. That polarisation has no plasmon up to 24 eV.", "For light polarised along c, the ε₂ of the transitions between bands is already over 1 at 0.3 eV, the lowest energy that is looked at, so no onset is given.", "At 633 nm, by axis, ε is −1.8 + 15i across c and −13 + 8.2i along c. Depending on the polarisation, it reflects 52% across c and 77% along c, a contrast of 25 points.", "The absorption of a small sphere of it in water has no strong, clear peak between 0.5 and 5 eV, but rises to 58 μm² per μm³ by 5 eV. The sphere's plasmon needs ε₁ near −3.5 and a small ε₂.", "From 4.96 eV to 6.13 eV, ε₁ is negative for one polarisation and positive for another, and that is the widest of several such stretches. But to count as hyperbolic it has to be larger in size than ε₂ in both, and no such range is 0.05 eV wide. Within that stretch it comes nearest at 5.48 eV, where ε is 1.1 + 6.9i across c and −0.63 + 5.7i along c.", "The remaining notes are on the crystal's structure and ground state.", "The crystal lies 7 meV per atom above another structure of this formula, one from our own calculations in space group I4/mmm."]}, "run_times": {"this_property": ["r²SCAN single point with independent-particle optics (4 atoms, 1,024 k-points, 31 empty bands, k·p interpolation between the k-points): 33 s on 16 vCPUs (Intel Xeon)."]}}